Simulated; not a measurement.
{"series": "ZrO2 with n Mg on cation sites and 2n Ta on cation sites, in a cell of 32 formula units, stress-free", "what_changes": "the number n", "about": "These values are gathered from the members' own records, and the series may have further members that aren't given here. A pair of members is compared in the methods that have both. The methods disagree on it if two put it in opposite orders, each by more than any stated margin, and it's otherwise too close to tell if one is within that margin. Signs are counted likewise. A percentage is null where the mean size is within the margin. Agreement between methods doesn't show that they're right.", "quantities": [{"quantity": "the monoclinic (P2₁/c) phase's energy over the polar phase's, in meV per formula unit", "methods_and_checks": ["DFT, from structures that the learned potential PET-MAD proposed. Each semilocal functional has its own relaxations, and any other method is a single point on those of r²SCAN+rVV10. The nearest checks against measurements follow, for r²SCAN+rVV10. The tetragonal phase's energy over the monoclinic's at 0 K, against the heats of that change in hot HfO2 and ZrO2: 28% too high on 2 values (mark 30%); the change is 98% off. This missed our marks. Whether the dopants with which one lab found a high remanent polarisation (Y, La, Sr, Ba, Nd, Sm and Er) favour polar over monoclinic HfO2, at 6.25%, more than those with a low one (Al, Ga, In, Mg, Co and Ni): 42 of 42 pairs go the right way. This met our marks. The order within either group wasn't tested. Which way HfO2's phases move with more Y, Sr, Ba, Mg or Ce, against experiment: 5 of 6 go the right way. This met our marks. The wrong one is Mg's."], "members": [{"member": "n = 0 (Zr32O64)", "r²SCAN+rVV10": -34.2, "r²SCAN": -50.4, "PBEsol": -52.7, "LDA": -39.5, "HSE06": -62.7, "RPA@r²SCAN": -39.3}, {"member": "n = 1 (Zr29Ta2MgO64)", "r²SCAN+rVV10": -33.4, "r²SCAN": -49.2, "PBEsol": -51.3, "LDA": -38.4, "HSE06": -60.8}, {"member": "n = 2 (Zr26Ta4Mg2O64)", "r²SCAN+rVV10": -45.4, "r²SCAN": -60.2, "PBEsol": -62.2, "LDA": -50.3, "HSE06": -71.9}], "agreement": {"margin": 2.0, "all methods": {"on_each_member's_sign": {"agree": 3, "disagree": 0}, "on_each_pair's_order": {"agree": 2, "disagree": 0, "too_close_to_tell": 1}}, "r²SCAN against r²SCAN+rVV10": {"on_each_member's_sign": {"agree": 3, "disagree": 0}, "on_each_pair's_order": {"agree": 2, "disagree": 0, "too_close_to_tell": 1}, "mean_difference": -15.6, "mean_absolute_difference_as_percent_of_the_mean_size": 41.4, "mean_absolute_difference_in_changes_between_members_as_percent_of_their_mean_size": 11.7}, "PBEsol against r²SCAN+rVV10": {"on_each_member's_sign": {"agree": 3, "disagree": 0}, "on_each_pair's_order": {"agree": 2, "disagree": 0, "too_close_to_tell": 1}, "mean_difference": -17.7, "mean_absolute_difference_as_percent_of_the_mean_size": 47.1, "mean_absolute_difference_in_changes_between_members_as_percent_of_their_mean_size": 14.2}, "LDA against r²SCAN+rVV10": {"on_each_member's_sign": {"agree": 3, "disagree": 0}, "on_each_pair's_order": {"agree": 2, "disagree": 0, "too_close_to_tell": 1}, "mean_difference": -5.07, "mean_absolute_difference_as_percent_of_the_mean_size": 13.5, "mean_absolute_difference_in_changes_between_members_as_percent_of_their_mean_size": 3.3}, "HSE06 against r²SCAN+rVV10": {"on_each_member's_sign": {"agree": 3, "disagree": 0}, "on_each_pair's_order": {"agree": 2, "disagree": 0, "too_close_to_tell": 1}, "mean_difference": -27.5, "mean_absolute_difference_as_percent_of_the_mean_size": 72.9, "mean_absolute_difference_in_changes_between_members_as_percent_of_their_mean_size": 16.7}}}, {"quantity": "the tetragonal (P4₂/nmc) phase's energy over the polar phase's, in meV per formula unit", "methods_and_checks": ["DFT, from structures that the learned potential PET-MAD proposed. Each semilocal functional has its own relaxations, and any other method is a single point on those of r²SCAN+rVV10. The nearest checks against measurements follow, for r²SCAN+rVV10. The tetragonal phase's energy over the monoclinic's at 0 K, against the heats of that change in hot HfO2 and ZrO2: 28% too high on 2 values (mark 30%); the change is 98% off. This missed our marks. Whether the dopants with which one lab found a high remanent polarisation (Y, La, Sr, Ba, Nd, Sm and Er) favour polar over monoclinic HfO2, at 6.25%, more than those with a low one (Al, Ga, In, Mg, Co and Ni): 42 of 42 pairs go the right way. This met our marks. The order within either group wasn't tested. Which way HfO2's phases move with more Y, Sr, Ba, Mg or Ce, against experiment: 5 of 6 go the right way. This met our marks. The wrong one is Mg's."], "members": [{"member": "n = 0 (Zr32O64)", "r²SCAN+rVV10": 26.8, "r²SCAN": 30.4, "PBEsol": 26.0, "LDA": 10.1, "HSE06": 31.7, "RPA@r²SCAN": 24.3}, {"member": "n = 1 (Zr29Ta2MgO64)", "r²SCAN+rVV10": 26.7, "r²SCAN": 28.8, "PBEsol": 26.7, "LDA": 13.3, "HSE06": 30.5}, {"member": "n = 2 (Zr26Ta4Mg2O64)", "r²SCAN+rVV10": 24.9, "r²SCAN": 25.9, "PBEsol": 24.6, "LDA": 14.4, "HSE06": 26.6}], "agreement": {"margin": 2.0, "all methods": {"on_each_member's_sign": {"agree": 3, "disagree": 0}, "on_each_pair's_order": {"agree": 0, "disagree": 1, "too_close_to_tell": 2}}, "r²SCAN against r²SCAN+rVV10": {"on_each_member's_sign": {"agree": 3, "disagree": 0}, "on_each_pair's_order": {"agree": 0, "disagree": 0, "too_close_to_tell": 3}, "mean_difference": 2.23, "mean_absolute_difference_as_percent_of_the_mean_size": 8.5, "mean_absolute_difference_in_changes_between_members_as_percent_of_their_mean_size": null}, "PBEsol against r²SCAN+rVV10": {"on_each_member's_sign": {"agree": 3, "disagree": 0}, "on_each_pair's_order": {"agree": 0, "disagree": 0, "too_close_to_tell": 3}, "mean_difference": -0.367, "mean_absolute_difference_as_percent_of_the_mean_size": 1.4, "mean_absolute_difference_in_changes_between_members_as_percent_of_their_mean_size": null}, "LDA against r²SCAN+rVV10": {"on_each_member's_sign": {"agree": 3, "disagree": 0}, "on_each_pair's_order": {"agree": 0, "disagree": 0, "too_close_to_tell": 3}, "mean_difference": -13.5, "mean_absolute_difference_as_percent_of_the_mean_size": 51.8, "mean_absolute_difference_in_changes_between_members_as_percent_of_their_mean_size": null}, "HSE06 against r²SCAN+rVV10": {"on_each_member's_sign": {"agree": 3, "disagree": 0}, "on_each_pair's_order": {"agree": 0, "disagree": 0, "too_close_to_tell": 3}, "mean_difference": 3.47, "mean_absolute_difference_as_percent_of_the_mean_size": 13.3, "mean_absolute_difference_in_changes_between_members_as_percent_of_their_mean_size": null}}}, {"quantity": "the polar phase's gap, in eV", "methods_and_checks": ["DFT, from structures that the learned potential PET-MAD proposed. Each semilocal functional has its own relaxations, and any other method is a single point on those of r²SCAN+rVV10. The gap counts a defect's level. The nearest checks against measurements follow. The HSE06 gap, against a film of Hf0.5Zr0.5O2: 6% too high on 1 value (mark 10%). This met our marks."], "members": [{"member": "n = 0 (Zr32O64)", "r²SCAN+rVV10": 4.4, "r²SCAN": 4.4, "PBEsol": 3.87, "LDA": 3.9, "HSE06": 5.52, "G₀W₀@r²SCAN": 5.76}, {"member": "n = 1 (Zr29Ta2MgO64)", "r²SCAN+rVV10": 4.11, "r²SCAN": 4.12, "PBEsol": 3.61, "LDA": 3.61, "HSE06": 5.22}, {"member": "n = 2 (Zr26Ta4Mg2O64)", "r²SCAN+rVV10": 3.93, "r²SCAN": 3.96, "PBEsol": 3.46, "LDA": 3.42, "HSE06": 5.01}], "agreement": {"margin": 0.03, "all methods": {"on_each_member's_sign": {"agree": 3, "disagree": 0}, "on_each_pair's_order": {"agree": 3, "disagree": 0}}, "r²SCAN against r²SCAN+rVV10": {"on_each_member's_sign": {"agree": 3, "disagree": 0}, "on_each_pair's_order": {"agree": 3, "disagree": 0}, "mean_difference": 0.0133, "mean_absolute_difference_as_percent_of_the_mean_size": 0.3, "mean_absolute_difference_in_changes_between_members_as_percent_of_their_mean_size": 6.4}, "PBEsol against r²SCAN+rVV10": {"on_each_member's_sign": {"agree": 3, "disagree": 0}, "on_each_pair's_order": {"agree": 3, "disagree": 0}, "mean_difference": -0.5, "mean_absolute_difference_as_percent_of_the_mean_size": 12.1, "mean_absolute_difference_in_changes_between_members_as_percent_of_their_mean_size": 12.8}, "LDA against r²SCAN+rVV10": {"on_each_member's_sign": {"agree": 3, "disagree": 0}, "on_each_pair's_order": {"agree": 3, "disagree": 0}, "mean_difference": -0.503, "mean_absolute_difference_as_percent_of_the_mean_size": 12.1, "mean_absolute_difference_in_changes_between_members_as_percent_of_their_mean_size": 2.1}, "HSE06 against r²SCAN+rVV10": {"on_each_member's_sign": {"agree": 3, "disagree": 0}, "on_each_pair's_order": {"agree": 3, "disagree": 0}, "mean_difference": 1.1, "mean_absolute_difference_as_percent_of_the_mean_size": 26.6, "mean_absolute_difference_in_changes_between_members_as_percent_of_their_mean_size": 8.5}}}, {"quantity": "the barrier to uniform reversal by the tetragonal structure, in meV per formula unit", "methods_and_checks": ["DFT, from structures that the learned potential PET-MAD proposed. Each semilocal functional has its own relaxations, and any other method is a single point on those of r²SCAN+rVV10. A barrier is its top over the starting state, so it leaves out the larger climb from any lower structure on the way. Barriers have no measured values. The nearest checks against measurements follow, for r²SCAN+rVV10. The steepest slope of a uniform reversal's energy against its polarisation, on the route where it's least, against the coercive fields along c of (111) HfO2 films with Ce, Y or Zr: 7.7 times as large on 5 values (mark 50%). This missed our marks. Films switch by nuclei and moving walls."], "members": [{"member": "n = 0 (Zr32O64)", "r²SCAN+rVV10": 42.2, "r²SCAN": 40.8, "PBEsol": 41.5, "LDA": 39.0, "HSE06": 41.1, "RPA@r²SCAN": 45.6}, {"member": "n = 1 (Zr29Ta2MgO64)", "r²SCAN+rVV10": 39.2, "r²SCAN": 37.4, "PBEsol": 39.2, "LDA": 37.2, "HSE06": 37.6}, {"member": "n = 2 (Zr26Ta4Mg2O64)", "r²SCAN+rVV10": 38.1, "r²SCAN": 35.4, "PBEsol": 38.5, "LDA": 36.4, "HSE06": 35.1}], "agreement": {"margin": 2.0, "all methods": {"on_each_member's_sign": {"agree": 3, "disagree": 0}, "on_each_pair's_order": {"agree": 1, "disagree": 0, "too_close_to_tell": 2}}, "r²SCAN against r²SCAN+rVV10": {"on_each_member's_sign": {"agree": 3, "disagree": 0}, "on_each_pair's_order": {"agree": 2, "disagree": 0, "too_close_to_tell": 1}, "mean_difference": -1.97, "mean_absolute_difference_as_percent_of_the_mean_size": 4.9, "mean_absolute_difference_in_changes_between_members_as_percent_of_their_mean_size": 31.7}, "PBEsol against r²SCAN+rVV10": {"on_each_member's_sign": {"agree": 3, "disagree": 0}, "on_each_pair's_order": {"agree": 2, "disagree": 0, "too_close_to_tell": 1}, "mean_difference": -0.1, "mean_absolute_difference_as_percent_of_the_mean_size": 0.9, "mean_absolute_difference_in_changes_between_members_as_percent_of_their_mean_size": 26.8}, "LDA against r²SCAN+rVV10": {"on_each_member's_sign": {"agree": 3, "disagree": 0}, "on_each_pair's_order": {"agree": 1, "disagree": 0, "too_close_to_tell": 2}, "mean_difference": -2.3, "mean_absolute_difference_as_percent_of_the_mean_size": 5.8, "mean_absolute_difference_in_changes_between_members_as_percent_of_their_mean_size": 36.6}, "HSE06 against r²SCAN+rVV10": {"on_each_member's_sign": {"agree": 3, "disagree": 0}, "on_each_pair's_order": {"agree": 2, "disagree": 0, "too_close_to_tell": 1}, "mean_difference": -1.9, "mean_absolute_difference_as_percent_of_the_mean_size": 4.8, "mean_absolute_difference_in_changes_between_members_as_percent_of_their_mean_size": 46.3}}}, {"quantity": "the barrier to uniform reversal across the cation planes, in meV per formula unit", "methods_and_checks": ["DFT, from structures that the learned potential PET-MAD proposed. Each semilocal functional has its own relaxations, and any other method is a single point on those of r²SCAN+rVV10. A barrier is its top over the starting state, so it leaves out the larger climb from any lower structure on the way. Barriers have no measured values. The nearest checks against measurements follow, for r²SCAN+rVV10. The steepest slope of a uniform reversal's energy against its polarisation, on the route where it's least, against the coercive fields along c of (111) HfO2 films with Ce, Y or Zr: 7.7 times as large on 5 values (mark 50%). This missed our marks. Films switch by nuclei and moving walls."], "members": [{"member": "n = 0 (Zr32O64)", "r²SCAN+rVV10": 129.1, "r²SCAN": 142.4, "PBEsol": 134.8, "LDA": 130.7, "HSE06": 163.8, "RPA@r²SCAN": 144.0}, {"member": "n = 1 (Zr29Ta2MgO64)", "r²SCAN+rVV10": 128.1, "r²SCAN": 140.7, "PBEsol": 133.2, "LDA": 129.5, "HSE06": 161.2}, {"member": "n = 2 (Zr26Ta4Mg2O64)", "r²SCAN+rVV10": 137.6, "r²SCAN": 149.6, "PBEsol": 141.6, "LDA": 137.9, "HSE06": 169.4}], "agreement": {"margin": 2.0, "all methods": {"on_each_member's_sign": {"agree": 3, "disagree": 0}, "on_each_pair's_order": {"agree": 2, "disagree": 0, "too_close_to_tell": 1}}, "r²SCAN against r²SCAN+rVV10": {"on_each_member's_sign": {"agree": 3, "disagree": 0}, "on_each_pair's_order": {"agree": 2, "disagree": 0, "too_close_to_tell": 1}, "mean_difference": 12.6, "mean_absolute_difference_as_percent_of_the_mean_size": 9.6, "mean_absolute_difference_in_changes_between_members_as_percent_of_their_mean_size": 13.7}, "PBEsol against r²SCAN+rVV10": {"on_each_member's_sign": {"agree": 3, "disagree": 0}, "on_each_pair's_order": {"agree": 2, "disagree": 0, "too_close_to_tell": 1}, "mean_difference": 4.93, "mean_absolute_difference_as_percent_of_the_mean_size": 3.7, "mean_absolute_difference_in_changes_between_members_as_percent_of_their_mean_size": 17.9}, "LDA against r²SCAN+rVV10": {"on_each_member's_sign": {"agree": 3, "disagree": 0}, "on_each_pair's_order": {"agree": 2, "disagree": 0, "too_close_to_tell": 1}, "mean_difference": 1.1, "mean_absolute_difference_as_percent_of_the_mean_size": 0.8, "mean_absolute_difference_in_changes_between_members_as_percent_of_their_mean_size": 13.7}, "HSE06 against r²SCAN+rVV10": {"on_each_member's_sign": {"agree": 3, "disagree": 0}, "on_each_pair's_order": {"agree": 2, "disagree": 0, "too_close_to_tell": 1}, "mean_difference": 33.2, "mean_absolute_difference_as_percent_of_the_mean_size": 25.2, "mean_absolute_difference_in_changes_between_members_as_percent_of_their_mean_size": 30.5}}}, {"quantity": "the barrier on the lowest free path found, in meV per formula unit", "methods_and_checks": ["DFT, from structures that the learned potential PET-MAD proposed. Each semilocal functional has its own relaxations, and any other method is a single point on those of r²SCAN+rVV10. A barrier is its top over the starting state, so it leaves out the larger climb from any lower structure on the way. On a free path the rows of atoms needn't reverse in step, so its barrier depends on the cell's size. The main method is r²SCAN+rVV10. The other methods have only the saddle that is highest in the main one. Barriers have no measured values. The nearest checks against measurements follow, for r²SCAN+rVV10. The steepest slope of a uniform reversal's energy against its polarisation, on the route where it's least, against the coercive fields along c of (111) HfO2 films with Ce, Y or Zr: 7.7 times as large on 5 values (mark 50%). This missed our marks. Films switch by nuclei and moving walls."], "members": [{"member": "n = 0 (Zr32O64)", "note": "Its rows are in step at its top.", "r²SCAN+rVV10": 42.2, "r²SCAN": 40.8, "PBEsol": 41.6, "LDA": 38.3, "HSE06": 40.9}, {"member": "n = 1 (Zr29Ta2MgO64)", "r²SCAN+rVV10": 35.0, "r²SCAN": 32.6, "PBEsol": 35.4, "LDA": 31.8, "HSE06": 33.4}, {"member": "n = 2 (Zr26Ta4Mg2O64)", "r²SCAN+rVV10": 32.8, "r²SCAN": 31.9, "PBEsol": 32.3, "LDA": 24.2, "HSE06": 33.9}], "agreement": {"margin": 2.0, "all methods": {"on_each_member's_sign": {"agree": 3, "disagree": 0}, "on_each_pair's_order": {"agree": 2, "disagree": 0, "too_close_to_tell": 1}}, "r²SCAN against r²SCAN+rVV10": {"on_each_member's_sign": {"agree": 3, "disagree": 0}, "on_each_pair's_order": {"agree": 2, "disagree": 0, "too_close_to_tell": 1}, "mean_difference": -1.57, "mean_absolute_difference_as_percent_of_the_mean_size": 4.3, "mean_absolute_difference_in_changes_between_members_as_percent_of_their_mean_size": 16.0}, "PBEsol against r²SCAN+rVV10": {"on_each_member's_sign": {"agree": 3, "disagree": 0}, "on_each_pair's_order": {"agree": 3, "disagree": 0}, "mean_difference": -0.233, "mean_absolute_difference_as_percent_of_the_mean_size": 1.4, "mean_absolute_difference_in_changes_between_members_as_percent_of_their_mean_size": 10.6}, "LDA against r²SCAN+rVV10": {"on_each_member's_sign": {"agree": 3, "disagree": 0}, "on_each_pair's_order": {"agree": 3, "disagree": 0}, "mean_difference": -5.23, "mean_absolute_difference_as_percent_of_the_mean_size": 14.3, "mean_absolute_difference_in_changes_between_members_as_percent_of_their_mean_size": 57.4}, "HSE06 against r²SCAN+rVV10": {"on_each_member's_sign": {"agree": 3, "disagree": 0}, "on_each_pair's_order": {"agree": 2, "disagree": 0, "too_close_to_tell": 1}, "mean_difference": -0.6, "mean_absolute_difference_as_percent_of_the_mean_size": 3.6, "mean_absolute_difference_in_changes_between_members_as_percent_of_their_mean_size": 28.7}}}, {"quantity": "the polarisation that reverses by the tetragonal structure, in μC/cm²", "methods_and_checks": ["DFT, from structures that the learned potential PET-MAD proposed. Each semilocal functional has its own relaxations, and any other method is a single point on those of r²SCAN+rVV10. The nearest checks against measurements follow, for r²SCAN+rVV10. The polarisation by the tetragonal route, against spontaneous ones inferred from Y-doped HfO2 films: 12% off on 3 values (mark 20%). This met our marks. That polarisation, against √3 times the remanent one of (111) HfO2 films with Ce, Y or Zr: 2.1 times as large on 5 values (mark 20%); the changes are 46% off; 2 of 2 go the right way. This missed our marks. A remanent value counts only the part of a film that is polar and switches."], "members": [{"member": "n = 0 (Zr32O64)", "r²SCAN+rVV10": 53.7, "r²SCAN": 51.7, "PBEsol": 54.5, "LDA": 56.4}, {"member": "n = 1 (Zr29Ta2MgO64)", "r²SCAN+rVV10": 53.4, "r²SCAN": 51.2, "PBEsol": 54.2, "LDA": 56.5}, {"member": "n = 2 (Zr26Ta4Mg2O64)", "r²SCAN+rVV10": 51.9, "r²SCAN": 48.9, "PBEsol": 52.8, "LDA": 55.4}], "agreement": {"margin": 0.3, "all methods": {"on_each_member's_sign": {"agree": 3, "disagree": 0}, "on_each_pair's_order": {"agree": 2, "disagree": 0, "too_close_to_tell": 1}}, "r²SCAN against r²SCAN+rVV10": {"on_each_member's_sign": {"agree": 3, "disagree": 0}, "on_each_pair's_order": {"agree": 2, "disagree": 0, "too_close_to_tell": 1}, "mean_difference": -2.4, "mean_absolute_difference_as_percent_of_the_mean_size": 4.5, "mean_absolute_difference_in_changes_between_members_as_percent_of_their_mean_size": 55.6}, "PBEsol against r²SCAN+rVV10": {"on_each_member's_sign": {"agree": 3, "disagree": 0}, "on_each_pair's_order": {"agree": 2, "disagree": 0, "too_close_to_tell": 1}, "mean_difference": 0.833, "mean_absolute_difference_as_percent_of_the_mean_size": 1.6, "mean_absolute_difference_in_changes_between_members_as_percent_of_their_mean_size": 5.6}, "LDA against r²SCAN+rVV10": {"on_each_member's_sign": {"agree": 3, "disagree": 0}, "on_each_pair's_order": {"agree": 2, "disagree": 0, "too_close_to_tell": 1}, "mean_difference": 3.1, "mean_absolute_difference_as_percent_of_the_mean_size": 5.8, "mean_absolute_difference_in_changes_between_members_as_percent_of_their_mean_size": 44.4}}}, {"quantity": "the polarisation that reverses across the cation planes, in μC/cm²", "methods_and_checks": ["DFT, from structures that the learned potential PET-MAD proposed. Each semilocal functional has its own relaxations, and any other method is a single point on those of r²SCAN+rVV10. The nearest checks against measurements follow, for r²SCAN+rVV10. The polarisation by the tetragonal route, against spontaneous ones inferred from Y-doped HfO2 films: 12% off on 3 values (mark 20%). This met our marks. That polarisation, against √3 times the remanent one of (111) HfO2 films with Ce, Y or Zr: 2.1 times as large on 5 values (mark 20%); the changes are 46% off; 2 of 2 go the right way. This missed our marks. A remanent value counts only the part of a film that is polar and switches."], "members": [{"member": "n = 0 (Zr32O64)", "r²SCAN+rVV10": 66.5, "r²SCAN": 67.8, "PBEsol": 66.2, "LDA": 66.1}, {"member": "n = 1 (Zr29Ta2MgO64)", "r²SCAN+rVV10": 67.5, "r²SCAN": 69.0, "PBEsol": 67.2, "LDA": 66.9}, {"member": "n = 2 (Zr26Ta4Mg2O64)", "r²SCAN+rVV10": 69.2, "r²SCAN": 71.1, "PBEsol": 68.9, "LDA": 68.3}], "agreement": {"margin": 0.3, "all methods": {"on_each_member's_sign": {"agree": 3, "disagree": 0}, "on_each_pair's_order": {"agree": 3, "disagree": 0}}, "r²SCAN against r²SCAN+rVV10": {"on_each_member's_sign": {"agree": 3, "disagree": 0}, "on_each_pair's_order": {"agree": 3, "disagree": 0}, "mean_difference": 1.57, "mean_absolute_difference_as_percent_of_the_mean_size": 2.3, "mean_absolute_difference_in_changes_between_members_as_percent_of_their_mean_size": 22.2}, "PBEsol against r²SCAN+rVV10": {"on_each_member's_sign": {"agree": 3, "disagree": 0}, "on_each_pair's_order": {"agree": 3, "disagree": 0}, "mean_difference": -0.3, "mean_absolute_difference_as_percent_of_the_mean_size": 0.4, "mean_absolute_difference_in_changes_between_members_as_percent_of_their_mean_size": 0.0}, "LDA against r²SCAN+rVV10": {"on_each_member's_sign": {"agree": 3, "disagree": 0}, "on_each_pair's_order": {"agree": 3, "disagree": 0}, "mean_difference": -0.633, "mean_absolute_difference_as_percent_of_the_mean_size": 0.9, "mean_absolute_difference_in_changes_between_members_as_percent_of_their_mean_size": 18.5}}}]}